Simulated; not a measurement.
{"formula": "Y3Co7Ga2", "space_group": "R-3m", "property": "plasma frequency and Fermi velocity", "method": {"name": "r²SCAN", "program": "The DFT code and BoltzTraP2 26.3.1", "known_error": "In our tests on 28 metals, its plasma frequencies missed the measured ones by 13% in the median and were mostly too high, most of all in the magnets Fe and FeSn, at 1.7 and 2.6 times the measured."}, "notes": ["BoltzTraP2 interpolated the bands from 484 irreducible k-points. The sums over the Fermi surface are at 300 K, without spin–orbit coupling. The plasma frequency is Drude's, unscreened. All electrons are taken to have one mean free path λ, which isn't calculated. Correlations that make electrons heavier are left out.", "These are the figures of the magnetic order that is given, and can change much with that order.", "The remaining notes are on the crystal's structure and ground state.", "r²SCAN puts the magnetic metals Cr, Fe and Co too low in energy beside many of their compounds, so one that has been made can seem unstable, most of all where that element is among its competing phases.", "r²SCAN can give a metal moments that are too large, or that the real one lacks, and can choose the wrong order."], "values": {"plasma_frequency_eV": 1.83, "rms_fermi_velocity_1e5_m_per_s": 1.79, "resistivity_times_mean_free_path_1e-16_ohm_m2": 28.5, "lowest_plasma_frequency_eV": 1.79, "highest_plasma_frequency_eV": 1.92, "resistivity_times_mean_free_path_along_best_axis_1e-16_ohm_m2": 27.5, "resistivity_times_mean_free_path_along_worst_axis_1e-16_ohm_m2": 31.0}, "structure": {"cell": {"a": 5.158, "c": 23.656}, "sites": [["Y", "3a", 0, 0, 0], ["Y", "6c", 0, 0, 0.1403], ["Co", "3b", 0, 0, 0.5], ["Co", "18h", 0.1643, 0.8357, 0.4165], ["Ga", "6c", 0, 0, 0.3312]], "relaxed_in": "r²SCAN", "starting_structure": "a calculated one from the Alexandria database"}, "ground_state": {"method": "r²SCAN", "program": "dft", "energy_above_hull_meV_per_atom": 84, "magnetic_order": "antiferromagnetic"}, "notes_on_the_results": {"notes": ["The plasma frequency is 1.79 eV in the ab plane and 1.92 along c, with a root mean square of 1.83. On their own k-mesh, these sums have 0.61 states per eV and atom at the Fermi level.", "The resistivity times λ is 27.5 × 10⁻¹⁶ Ω m² in the ab plane and 31.0 along c, with a harmonic mean of 28.5."]}, "run_times": {"this_property": ["r²SCAN single point with band energies, 11 runs (24 atoms, 256 k-points, spin-polarised): from 30 s (bands at 72 k-points) to 2.0 min (bands at 242 k-points) on 16 vCPUs (AMD EPYC), summing to 16 min.", "BoltzTraP2, band interpolation and Boltzmann transport, 4 runs (24 atoms, 26 bands): from 4 s (72 irreducible k-points) to 7 s (484 irreducible k-points) on 4 vCPUs (AMD EPYC), summing to 22 s.", "Together these used 4.4 vCPU-hours."]}}